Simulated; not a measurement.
{"material": "P4/mmm MnIr(112) on I4/mmm WSi₂(001)", "family": "joints between two conductors", "design": {"substrate": "WSi2", "film": "MnIr", "fit": 1}, "method": "One abrupt interface between two stoichiometric slabs in vacuum, at 0 K, with the film strained to the substrate. Indices are on the axes of each space group's standard setting. Each crystal was relaxed beforehand in r²SCAN+rVV10 in VASP. The learned potential PET-MAD ranked its faces and endings, and with D3 chose the arrangement, and but for magnetic metals and some other magnets set the film's thinning and inner displacements and each slab's far face, which DFT holds as they are. r²SCAN+rVV10 in our DFT code (PAW, 480 eV, dipole correction) relaxed up to 6 Å on each side of the interface, and the same atoms of each slab alone, for up to three pairs of endings. The values are those of the pair with the highest work of separation less the cost of its two cuts, which is the potential's less what the bare slabs gain in DFT.", "check_against_measurements": {"summary": "The works were compared with published values for 30 pairs. The 6 pairs of solid elements, whose values rest on estimated surface energies, were 0.27 J/m² off (root mean square), but the 24 of a metal on a carbide, nitride or boride, mostly measured as liquid drops and then raised by 28% (the median by which the solid metals' calculated surface energies exceed their liquids' measured surface tensions), were 1.3 J/m² too high on average, and their differences hardly beat predicting none (1.15 against 1.26 J/m²). The work functions of 41 faces, nearly all of elements, were 0.31 eV off, and 0.11 eV too low on average. Works between other compounds, and the distance, are unchecked. About a fifth of the library was added after this comparison: most of its magnets, ordered alloys and semimetals, every crystal of over 24 atoms, and those with Pr, Nd or a noble gas.", "properties": {"work of separation": {"bar": "missed, with an error in a change of 1.18 J/m², against a bar of 0.45 and 1.44 for predicting no change", "least_change_taken_as_resolved": "1.45 J/m²"}, "contact potential": {"bar": "missed, with an error in a change of 0.41 eV, against a bar of 0.30 and 0.82 for predicting no change", "least_change_taken_as_resolved": "0.45 eV"}}}, "warnings": ["r²SCAN often makes a magnetic metal's moments too large, as it may MnIr's.", "Nothing tests how far the two crystals would react in time, or whether this interface could be grown. Other faces, endings or oxygen contents can give very different values."], "caution": "Some of these results are doubtful; see the notes after them.", "substrate": {"formula": "WSi2", "space_group": "I4/mmm", "lattice_lengths_A": [3.204, 3.204, 7.795], "face": "(001)", "cells_in_the_ending": 1, "outer_planes_before_relaxing": "Si, W at 1.3 Å, Si at 2.6 Å", "on_the_relaxed_bare_face": "each element's outermost atom lies at a depth of 0.0 Å for Si and 1.2 Å for W", "bare_work_function_eV": 4.6}, "film": {"formula": "MnIr", "space_group": "P4/mmm", "lattice_lengths_A": [2.728, 2.728, 3.598], "face": "(112)", "cells_in_the_ending": 1, "outer_planes_before_relaxing": "MnIr, MnIr at 1.3 Å, MnIr at 2.6 Å", "on_the_relaxed_bare_face": "each element's outermost atom lies at a depth of 0.0 Å for Mn and 0.2 Å for Ir", "note": "The lattice lengths are the unstrained crystal's, and the bare levels the strained film's.", "bare_work_function_eV": 4.33}, "fit": "3 cells of MnIr(112) on 6 of WSi₂(001), with [20-1] along [100], in 61.6 Å² and 108 atoms; the film is strained by +3.3% and −2.4% in the plane and −0.5% along its normal", "values": {"work_of_separation_J_per_m2": 4.54, "shortest_distance_across_A": 2.3, "contact_potential_eV": -0.27}, "standard_errors": {}, "definitions": {"work_of_separation_J_per_m2": "The energy to part the interface into two relaxed slabs, with the film still strained.", "shortest_distance_across_A": "The shortest distance between an atom of the substrate and one of the film.", "contact_potential_eV": "The film's work function less the substrate's, on the bare faces that join."}, "search": ["the learned potential PET-MAD, with D3's dispersion, relaxed 32 placings, and has a work of separation of 4.62 J/m² for this one", "WSi₂ ends, before relaxing and in one cell of its face, in Si, W at 1.3 Å, Si at 2.6 Å", "MnIr ends, before relaxing and in one cell of its face, in MnIr, MnIr at 1.3 Å, MnIr at 2.6 Å", "MnIr's (112) is (101) on the fcc-like axes that are often used for it", "the potential has no spin, and was given V in place of Mn", "in the search, magnetic MnIr kept its bulk's structure throughout"], "other_endings": [], "bonding": "shortest distance across 2.30 Å (Mn–Si, the film's atom first); contacts within 1.17 times their covalent radii and 0.7 Å of both atoms' shortest: Mn–Si 16.2 per nm² at 2.30–2.84 Å, Ir–Si 19.5 per nm² at 2.34–2.56 Å, Ir–W 4.9 per nm² at 2.97–3.03 Å", "magnetism": ["bulk MnIr is antiferromagnetic, with 3.4 µB on Mn, which came lowest from 6 collinear starts in VASP's r²SCAN before it was relaxed, by 252 meV for each magnetic atom; longer and non-collinear orders weren't tried, and the real crystal's may differ", "in our DFT code's spheres, which differ from VASP's, its magnetic atoms nearest the interface have 3.2 to 3.7 µB on Mn, against 4.0 µB on Mn at the bare face; inside the slab they have 3.3 to 3.4 µB on Mn", "MnIr's cells are counted as magnetic ones, and its slab's moments needn't cancel", "with spins started as in the bulk, the joined cell has 11.4 µB, and its parts 11.4"], "moments_of_the_structures_atoms_bohr_magnetons": [-0.0, 0.01, -0.0, -0.0, 0.01, -0.0, -0.0, 0.0, -0.03, -0.0, 0.0, -0.0, -0.0, 0.01, -0.0, 0.0, 0.04, 0.0, -0.0, 0.01, -0.0, -0.0, 0.0, -0.0, -0.0, 0.0, -0.01, 0.0, 0.01, 0.0, -0.0, 0.01, -0.0, -0.0, -0.01, -0.03, -0.0, 0.01, -0.0, -0.0, 0.01, -0.0, 0.0, 0.05, -0.04, 0.0, 0.0, 0.0, 0.0, 0.01, -0.0, -0.0, -0.02, -0.04, 3.97, 0.0, -3.56, 0.04, 3.38, -0.03, -3.4, -0.0, 3.32, -0.03, -3.45, -0.01, 3.42, -0.03, -3.47, 0.09, 3.31, -0.02, 3.97, -0.01, -3.56, 0.05, 3.37, -0.02, -3.4, -0.01, 3.35, -0.05, -3.47, -0.01, 3.51, -0.02, -3.68, 0.09, 3.16, 0.09, 3.97, -0.01, -3.56, 0.04, 3.38, -0.02, -3.4, -0.02, 3.39, -0.04, -3.43, -0.02, 3.47, -0.02, -3.33, 0.1, 3.66, 0.02], "structure": {"cell_A": [[6.407, 0.0, 0.0], [0.0, 9.611, 0.0], [0.0, 0.0, 35.84]], "symbols": "Si W Si Si W Si Si W Si Si W Si Si W Si Si W Si Si W Si Si W Si Si W Si Si W Si Si W Si Si W Si Si W Si Si W Si Si W Si Si W Si Si W Si Si W Si Mn Ir Mn Ir Mn Ir Mn Ir Mn Ir Mn Ir Mn Ir Mn Ir Mn Ir Mn Ir Mn Ir Mn Ir Mn Ir Mn Ir Mn Ir Mn Ir Mn Ir Mn Ir Mn Ir Mn Ir Mn Ir Mn Ir Mn Ir Mn Ir Mn Ir Mn Ir Mn Ir", "substrate_atoms": 54, "positions_from_the_learned_potential_A": [[1.61, 1.6, 6.72], [0.0, 9.61, 8.0], [1.61, 1.6, 9.25], [0.0, 9.61, 10.55], [1.6, 1.6, 11.84], [0.01, 0.03, 13.15], [1.67, 1.61, 14.5], [0.05, 0.06, 15.71], [1.79, 2.34, 17.46], [1.61, 4.8, 6.72], [0.0, 3.2, 8.0], [1.61, 4.8, 9.25], [0.0, 3.2, 10.55], [1.6, 4.81, 11.84], [0.0, 3.2, 13.14], [1.61, 4.79, 14.51], [0.02, 3.09, 15.66], [6.0, 4.39, 17.58], [1.61, 8.01, 6.72], [0.0, 6.41, 8.0], [1.61, 8.01, 9.25], [0.0, 6.41, 10.55], [1.6, 8.01, 11.84], [0.01, 6.38, 13.15], [1.54, 8.03, 14.47], [0.03, 6.34, 15.7], [1.5, 7.85, 17.27], [4.81, 1.6, 6.72], [3.21, 9.61, 8.0], [4.81, 1.6, 9.25], [3.2, 9.61, 10.55], [4.81, 1.6, 11.84], [3.19, 9.61, 13.15], [4.76, 1.58, 14.47], [3.17, 9.56, 15.76], [4.46, 1.59, 17.02], [4.81, 4.8, 6.72], [3.21, 3.2, 8.0], [4.81, 4.8, 9.25], [3.2, 3.2, 10.55], [4.81, 4.81, 11.84], [3.21, 3.22, 13.14], [4.81, 4.81, 14.51], [3.2, 3.26, 15.67], [3.99, 5.64, 17.64], [4.81, 8.01, 6.72], [3.21, 6.41, 8.0], [4.81, 8.01, 9.25], [3.2, 6.41, 10.55], [4.81, 8.01, 11.84], [3.2, 6.4, 13.13], [4.83, 8.03, 14.4], [3.14, 6.52, 15.65], [5.04, 7.99, 16.78], [1.15, 5.53, 29.12], [5.42, 7.13, 29.12], [5.49, 9.48, 27.81], [1.22, 7.88, 27.81], [5.57, 7.02, 26.5], [1.3, 5.42, 26.5], [1.37, 7.77, 25.19], [5.64, 9.37, 25.19], [1.45, 5.31, 23.88], [5.72, 6.91, 23.88], [5.79, 9.26, 22.57], [1.52, 7.65, 22.57], [5.87, 6.8, 21.26], [1.59, 5.19, 21.26], [1.67, 7.54, 19.96], [5.94, 9.14, 19.96], [3.88, 8.29, 18.65], [6.01, 6.68, 18.65], [3.28, 8.73, 29.12], [1.15, 0.72, 29.12], [1.22, 3.07, 27.81], [3.36, 1.47, 27.81], [1.3, 0.61, 26.5], [3.43, 8.62, 26.5], [3.51, 1.36, 25.19], [1.37, 2.96, 25.19], [3.58, 8.51, 23.88], [1.45, 0.5, 23.88], [1.52, 2.85, 22.57], [3.66, 1.25, 22.57], [1.59, 0.39, 21.26], [3.73, 8.4, 21.26], [3.8, 1.13, 19.96], [1.67, 2.74, 19.96], [6.01, 1.88, 18.65], [1.74, 0.28, 18.65], [5.42, 2.33, 29.12], [3.28, 3.93, 29.12], [3.36, 6.27, 27.81], [5.49, 4.67, 27.81], [3.43, 3.82, 26.5], [5.57, 2.21, 26.5], [5.64, 4.56, 25.19], [3.51, 6.16, 25.19], [5.72, 2.1, 23.88], [3.58, 3.7, 23.88], [3.66, 6.05, 22.57], [5.79, 4.45, 22.57], [3.73, 3.59, 21.26], [5.87, 1.99, 21.26], [5.94, 4.34, 19.96], [3.8, 5.94, 19.96], [1.74, 5.08, 18.65], [3.88, 3.48, 18.65]], "relaxed_positions_A": [[1.61, 1.6, 6.72], [0.0, 9.61, 8.0], [1.61, 1.6, 9.25], [0.0, 9.61, 10.55], [1.6, 1.6, 11.84], [0.01, 0.02, 13.17], [1.67, 1.62, 14.53], [0.01, 0.06, 15.75], [1.87, 2.33, 17.55], [1.61, 4.8, 6.72], [0.0, 3.2, 8.0], [1.61, 4.8, 9.25], [0.0, 3.2, 10.55], [1.6, 4.81, 11.84], [0.01, 3.21, 13.17], [1.61, 4.8, 14.55], [0.01, 3.08, 15.71], [6.01, 4.39, 17.68], [1.61, 8.01, 6.72], [0.0, 6.41, 8.0], [1.61, 8.01, 9.25], [0.0, 6.41, 10.55], [1.6, 8.01, 11.84], [0.0, 6.38, 13.16], [1.54, 8.02, 14.5], [-0.02, 6.39, 15.71], [1.43, 7.75, 17.27], [4.81, 1.6, 6.72], [3.21, 9.61, 8.0], [4.81, 1.6, 9.25], [3.2, 9.61, 10.55], [4.81, 1.6, 11.84], [3.2, 9.6, 13.17], [4.76, 1.59, 14.47], [3.2, 9.55, 15.83], [4.52, 1.6, 17.05], [4.81, 4.8, 6.72], [3.21, 3.2, 8.0], [4.81, 4.8, 9.25], [3.2, 3.2, 10.55], [4.81, 4.81, 11.84], [3.2, 3.22, 13.16], [4.81, 4.79, 14.54], [3.24, 3.22, 15.68], [3.98, 5.65, 17.76], [4.81, 8.01, 6.72], [3.21, 6.41, 8.0], [4.81, 8.01, 9.25], [3.2, 6.41, 10.55], [4.81, 8.01, 11.84], [3.2, 6.39, 13.16], [4.84, 8.01, 14.46], [3.17, 6.53, 15.71], [5.02, 8.04, 16.94], [1.12, 5.49, 29.23], [5.39, 7.09, 29.23], [5.46, 9.44, 27.92], [1.19, 7.84, 27.92], [5.54, 6.98, 26.62], [1.26, 5.38, 26.62], [1.34, 7.72, 25.31], [5.61, 9.33, 25.31], [1.41, 5.27, 24.0], [5.69, 6.87, 24.0], [5.77, 9.22, 22.63], [1.49, 7.62, 22.69], [5.84, 6.76, 21.37], [1.58, 5.13, 21.38], [1.59, 7.49, 20.1], [5.89, 9.09, 19.96], [3.65, 8.19, 18.78], [6.03, 6.64, 18.65], [3.25, 8.69, 29.23], [1.12, 0.68, 29.23], [1.19, 3.03, 27.92], [3.33, 1.43, 27.92], [1.26, 0.57, 26.62], [3.4, 8.58, 26.62], [3.48, 1.32, 25.31], [1.34, 2.92, 25.31], [3.55, 8.47, 24.0], [1.41, 0.46, 24.0], [1.48, 2.79, 22.67], [3.62, 1.19, 22.65], [1.56, 0.34, 21.27], [3.69, 8.36, 21.36], [3.76, 1.04, 19.93], [1.67, 2.71, 20.0], [6.09, 1.84, 18.72], [1.63, 0.17, 18.41], [5.39, 2.28, 29.23], [3.25, 3.89, 29.23], [3.33, 6.23, 27.92], [5.46, 4.63, 27.92], [3.4, 3.78, 26.62], [5.54, 2.17, 26.62], [5.61, 4.52, 25.31], [3.48, 6.12, 25.31], [5.69, 2.06, 24.0], [3.55, 3.66, 24.0], [3.62, 6.02, 22.72], [5.76, 4.41, 22.69], [3.72, 3.52, 21.35], [5.84, 1.93, 21.31], [5.93, 4.28, 20.14], [3.76, 5.92, 20.11], [1.74, 5.06, 18.72], [3.93, 3.43, 18.61]], "largest_force_eV_per_A": 0.069}, "notes_on_the_results": {"warnings": ["The joined cell has rearranged, moving an atom of Si in WSi₂ by 2.1 Å, and another search could end elsewhere."]}, "run_times": ["structure search with the learned potential PET-MAD and D3 (108 atoms): 162 s on 16 vCPUs (Intel Xeon).", "r²SCAN+rVV10 relaxation of a slab in our DFT code, 3 runs (54 to 108 atoms): 50 to 975 s each on 16 vCPUs (AMD EPYC, Intel Xeon).", "r²SCAN+rVV10 single point of a slab in our DFT code (108 atoms): 208 s on 60 vCPUs (Intel Xeon).", "r²SCAN+rVV10 single point of a slab in our DFT code, 2 runs (54 atoms): 34 to 211 s each on 16 vCPUs (AMD EPYC)."]}